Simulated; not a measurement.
{"formula": "NbVCTe2", "space_group": "P3m1", "property": "band gap", "method": {"name": "HSE06, without phonons or spin–orbit coupling, but for the values that name the coupling", "program": "dft", "known_error": "In our tests HSE06 closed several narrow gaps, of up to 0.3 eV, and an optical one of 0.75 eV. A zero can also be false where the real crystal has a lower symmetry."}, "notes": ["The calculation keeps the crystal's symmetry, so it could miss a gap that needs orbitals or charges to order, or atoms to pair."], "values": {"band_gap_eV": 0.0, "band_gap_with_spin_orbit_eV": 0.0}, "structure": {"cell": {"a": 3.336, "c": 9.673}, "sites": [["Nb", "1a", 0, 0, 0], ["V", "1b", "1/3", "2/3", 0.2179], ["C", "1c", "2/3", "1/3", 0.1181], ["Te", "1a", 0, 0, 0.4153], ["Te", "1b", "1/3", "2/3", 0.7871]], "relaxed_in": "r²SCAN+rVV10", "starting_structure": "a calculated one from the Open Quantum Materials Database"}, "ground_state": {"method": "r²SCAN+rVV10", "program": "dft", "energy_above_hull_meV_per_atom": 88, "band_gap_eV": 0.0, "band_gap_with_spin_orbit_eV": 0.0, "magnetic_order": "none"}, "notes_on_the_results": {"notes": ["The valence and conduction bands overlap, by at least 0.61 eV.", "When HSE06 is made self-consistent with spin–orbit coupling, any gap is still under 0.05 eV."]}, "run_times": {"this_property": ["HSE06 single point with band energies (5 atoms, 192 k-points, bands at 10 k-points): 28 s on 16 vCPUs (AMD EPYC).", "HSE06 single point (5 atoms, 192 k-points): 13 s on 16 vCPUs (AMD EPYC).", "HSE06+SOC single point with band energies (5 atoms, 192 k-points, bands at 3 k-points): 3.4 min on 16 vCPUs (AMD EPYC).", "Together these used 65 vCPU-minutes."]}}